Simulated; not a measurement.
{"formula": "BaB2Se4", "space_group": "Cccm", "property": "point defect", "of": {"defect": "Se vacancy", "site": ["Se", "8k", 0.25, 0.25, 0.1393]}, "method": {"name": "r²SCAN+rVV10 supercell at one k-point, searched from several starting structures in PBEsol, corrected for its size, and set against HSE06's band edges", "program": "VASP 6.6.1, with our DFT code for the band edges and the permittivity, and pydefect 0.10.1 for the correction", "known_error": "Seven anion vacancies' levels were 0.6 eV from measured ones on average; formation energies were 0.5 eV off for Schottky and Frenkel pairs, nearly all in halides, and a like calculation of neutral oxygen vacancies was 0.8 eV off."}, "notes": ["The remaining notes are on the crystal's structure and ground state.", "The crystal lies 16 meV per atom above another structure of this formula, one built by analogy with a form of BaB₂S₄, in space group Cc.", "The gap in r²SCAN+rVV10 is typically 20 to 30% too narrow, by our tests."], "caution": "Some of these results are doubtful; see the notes after them.", "values": {"host_band_gap_eV": 2.54, "stable_charges": [2, 0], "further_charges_may_be_stable": true, "transition_levels": [{"charges": "+2/0", "above_valence_band_eV": 1.0, "below_conduction_band_eV": 1.54}], "formation_energy_with_fermi_level_at_valence_band_top_eV": {"+2": 1.09, "+1": 2.11, "0": 3.08}, "formation_energy_with_fermi_level_in_mid_gap_eV": 3.08, "growth_for_these_energies": {"favours_the_defect": "most", "chemical_potentials_from_elements_at_0_K_eV": {"Se": -0.13}, "in_equilibrium_with": ["the phases into which the crystal would decompose, in its place", "solid BSe from our own calculations", "solid Ba₂B₄Se₁₃ from the Materials Project", "solid Ba₇B₄Se₁₃ from the Materials Project"]}, "capture_of_a_carrier": {"charge_before": 2, "captures": "electron", "zero_phonon_line_eV": 1.52, "relaxation_energy_eV": 0.48, "mean_phonon_energy_meV": 37, "huang_rhys_factor": 13.2, "classical_barrier_to_nonradiative_capture_eV": 0.56, "emission_peak_if_radiative_eV": 1.04, "emission_width_at_300_K_eV": 0.4}}, "structure": {"cell": {"a": 5.542, "b": 11.079, "c": 11.089}, "sites": [["Ba", "4a", 0, 0, 0.25], ["B", "8l", 0.0002, 0.2517, 0], ["Se", "8k", 0.25, 0.25, 0.1393], ["Se", "8l", 0.2495, 0.8894, 0]], "relaxed_in": "r²SCAN+rVV10", "starting_structure": "a calculated one, made by putting other elements into a structure from the Materials Project or the Crystallography Open Database and relaxing it with the learned potential PET-OMat"}, "ground_state": {"method": "r²SCAN+rVV10", "program": "our DFT code", "energy_above_hull_meV_per_atom": 16, "magnetic_order": "none"}, "notes_on_the_results": {"notes": ["Charges from +2 to 0 were calculated, in a supercell of 56 atoms whose images lie 11.1 Å apart. There, at one mean-value k-point, away from Γ, VASP relaxed eight defect structures with PBEsol, and then, with r²SCAN+rVV10, the best at each charge that the defect held. A relaxation stops, often at its first step in the second functional, once it is predicted to gain under 4 meV more in the first or 8 meV in the second, and that gain is counted. One that runs out of steps may have up to 50 meV left. The size correction (after Kumagai and Oba) uses a static permittivity of 7.5 to 9.9 by axis. Of two sites it is on the one that is lowest at a charge of +2, by 0.03 eV in PBEsol. Its other charges were started only there, and on another site its levels may differ.", "Aligned by the mean electrostatic potential, HSE06's valence-band top lies 0.30 eV below r²SCAN+rVV10's, and its conduction-band bottom 0.36 eV above r²SCAN+rVV10's, whose gap is 1.87 eV with the supercell's settings. Unless it is said below, a deep level stays put while those edges move, so its depth changes by that edge's shift.", "The level (+2/0) takes more than one electron at once, but there the charge +1 lies 0.02 eV higher, so near that a negative U isn't shown.", "At a charge of +2, its 2 nearest B (at first 2.07 Å away) move about 0.45 Å outwards. At a charge of 0, its 2 nearest B (at first 2.07 Å away) move about 0.2 Å inwards.", "These energies put the crystal 13 meV per atom above its competing phases of other formulas, which is within the functional's error, so it is taken as level with them, which narrows the chemical potentials' range or fixes them.", "At a charge of +2 the defect can capture an electron from the conduction-band bottom, which frees 1.52 eV. The atoms then move, by 3.2 amu^½ Å in mass-weighted distance, and give 0.48 eV to phonons, so the emission peaks at 1.04 eV. Of that relaxation, 0.12 eV is the correction for the cell's size, mostly for the ions' polarisation beyond it. The motion and its forces are only those within the cell. By the forces that set off that motion, the phonons' mean energy is 37 meV, and so the Huang–Rhys factor is 13. That makes the band 0.31 eV wide at half its height in the cold, and 0.40 eV at 300 K. The two states' parabolas cross 0.56 eV up, which is the classical barrier to capture without light. Any error in HSE06's gap passes into these energies. This capture is at the level (+2/+1), 1.02 eV above the valence-band top and 1.52 eV below the conduction-band bottom. That isn't among the levels above, since the state at a charge of +1 misses being stable by 0.02 eV where it comes nearest. In that state, with one unpaired electron and 69% of the atoms' spin on one B, its 2 nearest B (at first 2.07 Å away) move by up to 0.5 Å outwards. Stiff modes rule the phonons' mean energy, so the Huang–Rhys factor is a lower bound. In our tests in GaN, this method's emission peaks were 0.15 to 0.9 eV too low.", "No run was made at a negative charge, since the search stops where PBEsol shows no level of the defect's own for more electrons, so such a state isn't ruled out.", "HSE06 often makes so wide a gap too narrow, by a few tenths of an eV or, in the widest, by over 2 eV, so levels may lie further from one edge or both than is given, and one just inside the true gap may be missed. The edges' error also passes into the formation energies of charged states, and of those with a shallow or localised carrier."]}, "run_times": {"this_property": ["Our DFT code, r²SCAN single point, 2 runs (14 atoms): 9 s (24 k-points) and 20 s (144 k-points) on 4 vCPUs (AMD EPYC).", "Our DFT code, r²SCAN single point with band energies (14 atoms, 24 k-points, bands at 56 k-points): 12 s on 16 vCPUs (AMD EPYC).", "Our DFT code, r²SCAN single point with band energies, 2 runs (14 atoms): 12 s (81 k-points, bands at 4 k-points) and 13 s (24 k-points, bands at 8 k-points) on 4 vCPUs.", "Our DFT code, HSE06 single point with band energies (14 atoms, 24 k-points, bands at 1 k-point): 96 s on 16 vCPUs (Intel Xeon).", "Our DFT code, r²SCAN DFPT Γ-point phonons, permittivity and Born charges with their ground state (14 atoms, 48 k-points, further k-points of its own for the field's response): 2.6 min on 16 vCPUs (Intel Xeon).", "pydefect, finite-size charge corrections, 9 runs: 2 to 3 s each on 4 vCPUs, summing to 21 s.", "Its runs, timed or not, include those on the perfect crystal, and any on an element, but not those behind its hull of competing phases."]}}